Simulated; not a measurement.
{"formula": "In7GeIrO8", "space_group": "F-43m", "property": "Seebeck coefficient against doping and temperature", "of": {"carriers": "electrons"}, "method": {"name": "Boltzmann equation at a constant relaxation time, on r²SCAN's bands with spin–orbit coupling", "program": "The DFT code and BoltzTraP2 26.3.1", "known_error": "In our tests on 18 doped crystals with gaps under 1 eV in r²SCAN, it missed 76 measured coefficients by 24 μV/K in the median, and nine in ten by under 100."}, "notes": ["BoltzTraP2 interpolated the bands from 40 k-points that symmetry leaves distinct, and misses further points near the edges by about 1 meV.", "Each mass is that of one parabolic band with as many electrons and the same conductivity or Seebeck coefficient. Those are of the electrons alone, and count the undoped crystal's own among them.", "While one sign of carrier conducts, the coefficient depends on how the relaxation time changes with energy, and not on its length. The second set of values has scattering in proportion to the density of states, which in doped crystals missed measurements by more, nearly always falling short, and sometimes had the wrong sign.", "The highest power factor is sought among the dopings of 10¹⁷ to 10²¹ per cm³ that give the coefficient the carriers' own sign, and leave the Fermi level within 0.5 eV of the gap.", "Doping only moves the Fermi level in the static crystal's bands, which is crude at 10²¹ per cm³. Phonon drag and polarons are left out, and whether the crystal can be so doped or so heated isn't calculated.", "The remaining notes are on the crystal's structure and ground state.", "The gap of an oxide of Zn, Cd, In or tetravalent Sn in r²SCAN is often half the real one."], "caution": "Some of these results are doubtful; see the notes after them.", "values": {"net_doping_per_cm3": [1e+18, 1e+19, 1e+20, 1e+21], "seebeck_coefficient_microvolt_per_K": {"300 K": [-233, -83, -26, null], "600 K": [-325, -151, -51, null], "900 K": [-312, -200, -75, null]}, "seebeck_coefficient_with_scattering_by_density_of_states_microvolt_per_K": {"300 K": [-179, -44, -7, null], "600 K": [-263, -94, -15, null], "900 K": [-255, -135, -25, null]}, "conductivity_over_relaxation_time_1e18_per_ohm_m_s": {"300 K": [0.2, 1.8, 12, null], "600 K": [0.18, 1.6, 12, null], "900 K": [0.35, 1.5, 11, null]}, "undoped_seebeck_coefficient_microvolt_per_K": {"600 K": -498, "900 K": -329}, "undoped_seebeck_coefficient_with_scattering_by_density_of_states_microvolt_per_K": {"600 K": -464, "900 K": -280}, "undoped_conductivity_over_relaxation_time_1e18_per_ohm_m_s": {"600 K": 0.017, "900 K": 0.26}, "undoped_carriers_of_each_sign_per_cm3": {"600 K": 9.4e+16, "900 K": 1.6e+18}, "fermi_level_above_the_conduction_band_bottom_eV": {"300 K": [0.0, 0.12, 0.43, null], "600 K": [-0.06, 0.09, 0.43, null], "900 K": [-0.09, 0.06, 0.41, null]}, "conductivity_mass_in_electron_masses": {"300 K": [0.14, 0.16, 0.24, null], "600 K": [0.16, 0.17, 0.24, null], "900 K": [0.18, 0.19, 0.25, null]}, "seebeck_mass_in_electron_masses": {"300 K": [0.13, 0.14, 0.18, null], "600 K": [0.14, 0.14, 0.19, null], "900 K": [0.15, 0.15, 0.19, null]}, "highest_power_factor_over_relaxation_time_1e10_W_per_m_K2_s": {"300 K": 1.4, "600 K": 3.8, "900 K": 7.1}, "doping_at_that_power_factor_per_cm3": {"300 K": 4e+18, "600 K": 1e+19, "900 K": 3e+19}, "seebeck_coefficient_at_that_power_factor_microvolt_per_K": {"300 K": -133, "600 K": -132, "900 K": -126}, "gap_of_these_bands_eV": 0.71}, "structure": {"cell": {"a": 10.162}, "sites": [["In", "4a", 0, 0, 0], ["In", "24g", 0.5007, 0.25, 0.25], ["Ge", "4b", 0.5, 0.5, 0.5], ["Ir", "4c", 0.25, 0.25, 0.25], ["O", "16e", 0.6011, 0.6011, 0.6011], ["O", "16e", 0.8796, 0.8796, 0.8796]], "relaxed_in": "r²SCAN", "starting_structure": "a calculated one from the Materials Project"}, "ground_state": {"method": "r²SCAN", "program": "dft", "energy_above_hull_meV_per_atom": 0, "magnetic_order": "none"}, "notes_on_the_results": {"notes": ["The undoped crystal's own electrons and holes change the coefficient by 10 μV/K or more up to 10¹⁸ per cm³ at 900 K, and the second set's often at heavier doping and lower temperature too. Those values hang on the gap, and on giving electrons and holes the same relaxation time. r²SCAN usually makes a gap too narrow. HSE06 gives these bands a gap of 1.29 eV.", "The bands have a gap of 0.71 eV, against a gap of 0.81 eV without spin–orbit coupling.", "Within 0.3 eV of their bottom, the conduction bands have minima at Γ (one valley).", "The undoped values hang on the gap, and the coefficient above all on the assumption that electrons and holes have the same relaxation time. At 600 K they hold only for a perfect crystal, since a real one's defects can outnumber so few carriers. At 300 K the gap is too wide for the sums to give them.", "A null Seebeck coefficient at one doping is where the Fermi level would lie over 0.5 eV beyond the gap, which wasn't calculated."]}, "run_times": {"this_property": ["r²SCAN+SOC single point with band energies, 4 runs (17 atoms, 4×4×4 k-mesh): from 15 s (bands at 2 k-points) to 44 s (bands at 52 k-points) on 16 vCPUs (AMD EPYC), summing to 96 s.", "BoltzTraP2, band interpolation and Boltzmann transport (17 atoms, 14 bands, 40 irreducible k-points): 7 s on 4 vCPUs (AMD EPYC).", "BoltzTraP2, band interpolation and search for valleys (17 atoms, 14 bands, 40 irreducible k-points): 5 s on 4 vCPUs (AMD EPYC).", "Together these used 26 vCPU-minutes."]}}